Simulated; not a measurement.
{"formula": "K3CdNp2O9", "space_group": "P3m1", "property": "magnetic ground state among collinear orders", "method": {"name": "r²SCAN+U (U = 1 eV on Np)", "program": "dft", "known_error": "Our tests don't give its error for the magnetic order of a compound of Np or Pu, and it can choose the wrong order, or give one to a crystal that really has none."}, "notes": ["The moments are spins alone, and a site's is that within a sphere whose radius is about 0.4 of its atom's shortest bond.", "A label such as Np2 counts that element's sites, in the structure's order.", "The values with spin–orbit coupling rest on a further run, with no atom moved and the spins started along c. All the others leave it out. A small change in an actinide's spin doesn't show that the coupling matters little.", "The moments on neptunium are the spins alone, without the orbital moment, which opposes the spin and is usually as large or larger. The real moments on neptunium, and their order, may be quite different, or they may vanish.", "With spin–orbit coupling a gap in r²SCAN+U is usually too narrow, so it needn't be nearer the real one than the gap without.", "The nearest spins form triangles, whose three spins can't all be opposed. So a non-collinear order, which this search leaves out, may be lower.", "With a U, an order of the f orbitals can distort a crystal far more than it really does."], "caution": "Some of these results are doubtful; see the notes after them.", "structure": {"cell": {"a": 5.994, "c": 7.382}, "sites": [["K", "1a", 0, 0, 0], ["K", "1b", "1/3", "2/3", 0.339], ["K", "1c", "2/3", "1/3", 0.6457], ["Cd", "1a", 0, 0, 0.4917], ["Np", "1b", "1/3", "2/3", 0.8279], ["Np", "1c", "2/3", "1/3", 0.1632], ["O", "3d", 0.1782, 0.8218, 0.6773], ["O", "3d", 0.4965, 0.5035, 0.9905], ["O", "3d", 0.8236, 0.1764, 0.3134]], "relaxed_in": "r²SCAN+U (U = 1 eV on Np)", "starting_structure": "a calculated one from the Alexandria database"}, "values": {"magnetic_order": "antiferromagnetic", "kind_of_order_is_decided_in_this_method": true, "net_moment_μB_per_formula_unit": 0.0, "site_moments_μB": {"Np2": [1.02, -1.02], "O3": [0.05, -0.05]}, "with_spin_orbit": {"sizes_of_spin_moments_μB": {"Np": {"from": 0.01, "to": 0.94}}}, "without_it_on_the_same_k_points": {"sizes_of_spin_moments_μB": {"Np": {"from": 0.01, "to": 1.02}}}, "list_of_orders": [{"order": "the ground state's order (spins opposed in 2/3 of the Np2–Np2 pairs at 5.99 Å and all at 7.38 Å)", "energy_meV_per_magnetic_atom": -1.4}, {"order": "spins opposed in 2/3 of the Np2–Np2 pairs at 5.99 Å and none at 7.38 Å", "energy_meV_per_magnetic_atom": -1.2}, {"order": "parallel spins", "energy_meV_per_magnetic_atom": 0}, {"order": "spins opposed in none of the Np2–Np2 pairs at 5.99 Å and all at 7.38 Å", "energy_meV_per_magnetic_atom": 0.1}]}, "ground_state": {"method": "r²SCAN+U", "program": "dft", "energy_above_hull_meV_per_atom": 60}, "notes_on_the_results": {"notes": ["By their coarse meshes of k-points, the list's energies can be several meV off.", "The crystal's relaxation began in space group P-3m1 with 15 atoms in the primitive cell, and didn't keep that symmetry.", "Spins are opposed in 2/3 of the Np2–Np2 pairs at 5.99 Å and in all at 7.38 Å. The spins form alternating (101) layers, 4.2 Å apart.", "This is the lowest state found from five collinear starts. The list's distances and energies, per magnetic atom, are from rougher runs with fewer k-points, on the structure relaxed from parallel spins. With the full k-points, and relaxed only where that promised a gain, this state lies 1.3 meV per magnetic atom below parallel spins. Relaxing this order promised next to no gain, so its structure is the one to which the parallel start relaxed. The list leaves out the state without moments, which lies at +919. The atoms that count as magnetic here are half of the Np.", "The electrons with a U may settle in several states, and this is the lowest that a search found in this cell. The orbitals with a U have less symmetry than the starting structure, and the atoms were free to follow. A run that starts from free atoms' orbitals, with high parallel spins, ends instead in a metal. That lies 17 meV per atom above the lowest state that a search of the orbitals finds, with both on a starting guess that a learned potential had relaxed and DFT hadn't.", "The ground state's band edges weren't searched for again with spin–orbit coupling, so its gap with that may be too wide."]}}